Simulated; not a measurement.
{"formula": "Mg2PdAu", "space_group": "P4/mmm", "property": "Mössbauer parameters", "of": {"nucleus": "197Au"}, "method": {"name": "r²SCAN", "program": "dft", "known_error": "Those of linear gold(I) were 11 to 38% too small, and those of square-planar gold(III) up to 1.9 mm/s off, most of all where the measured one is near zero."}, "notes": ["Spin–orbit coupling is left out, which can move the gradients at and beside Au. In our tests it moved some heavy elements' by next to nothing, and Bi's in Bi₂Se₃ by over half.", "The line was fitted to shifts from −1.47 to +2.45 mm/s, so one outside that range may be further off."], "structure": {"cell": {"a": 4.505, "c": 3.27}, "sites": [["Mg", "2e", 0, 0.5, 0.5], ["Pd", "1a", 0, 0, 0], ["Au", "1c", 0.5, 0.5, 0]], "relaxed_in": "r²SCAN", "starting_structure": "a calculated one from the Open Quantum Materials Database"}, "values": {"sites": {"Au": {"isomer_shift_mm_per_s": null, "quadrupole_splitting_mm_per_s": 0.97, "Vzz_1e21_V_per_m2": 9.12, "asymmetry": 0, "Vzz_axis": "along c"}}}, "ground_state": {"method": "r²SCAN", "program": "dft", "energy_above_hull_meV_per_atom": 1, "magnetic_order": "none"}, "notes_on_the_results": {"notes": ["The parameters are for atoms at rest. Velocities are for the γ ray of 77.3 keV. The splitting has the sign of eQVzz, for the ground level's tabulated quadrupole moment Q of +547 mb (Stone, IAEA, INDC(NDS)-0833, 2021).", "At Au the isomer shift comes out as +4.60 mm/s.", "By Löwdin's projections in the DFT code, Au's d orbitals hold 9.83 electrons, and dxy + dx²−y² − (dxz + dyz)/2 − dz² is −0.01, with z along the axis of Vzz. These counts move charge from anions to cations, so they compare only between sites with like neighbours, and to about 0.03 electron. A positive imbalance makes Vzz more positive, but uneven p orbitals, which aren't counted, often outweigh it.", "The isomer shift is against a source in Pt, from the density at the nucleus by a straight line that is fitted to the measured shifts of 12 sites. It misses those by nearly a fifth of their range, so the shift isn't given as a value."]}, "run_times": {"this_property": ["r²SCAN single point with electric field gradients (4 atoms, 14,904 k-points): 1.7 min on 4 vCPUs (Intel Xeon).", "r²SCAN single point with electric field gradients on a coarser k-mesh as a check (4 atoms, 5,746 k-points): 30 s on 4 vCPUs (AMD EPYC).", "r²SCAN single point (4 atoms, 3,146 k-points): 33 s on 4 vCPUs (Intel Xeon).", "Together these used 11 vCPU-minutes."]}}